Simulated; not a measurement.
{"formula": "AgGaSe2", "space_group": "I-42d", "property": "the elastic constants, and the bulk, shear and Young's moduli", "method": {"name": "small strains, starting from the crystal as relaxed in MS2", "program": "VASP 6.6.1", "run_in": "MS2", "as_run": ["VASP strained the relaxed crystal, in MS2."], "in_general": "The cell is strained slightly along each independent direction, its atoms are relaxed, and the elastic constants are read from the stresses, in the ground state's own method and magnetic order. The moduli are Hill's means for a dense polycrystal at 0 K. They say how a perfect crystal gives at first, and nothing of when it yields or breaks. Our DFT code, VASP or ABINIT gives the forces and stresses, and our own scripts fit the constants to them. Outside our DFT code they also relax the atoms, and they correct VASP's stress for its cutoff."}, "notes": ["VASP strained the relaxed crystal, in MS2."], "values": {"bulk_modulus_in_GPa": 57, "shear_modulus_in_GPa": 16, "Young's_modulus_in_GPa": 44}, "structure": {"cell": {"a": 5.97, "c": 11.064}, "sites": [["Ag", "4a", 0, 0, 0], ["Ga", "4b", 0, 0, 0.5], ["Se", "8d", 0.2796, 0.25, 0.125]], "relaxed_in": "MS2", "starting_structure": "a measured one from the Crystallography Open Database"}, "notes_on_the_results": {"notes": ["Elastic constants in GPa (atoms relaxed under strains of about 1%, x along a and y in the plane of a and b): C₁₁ = 74.1, C₁₂ = 50.0, C₁₃ = 49.1, C₃₃ = 67.4, C₄₄ = 17.3, C₆₆ = 27.2.", "A polycrystal, by Hill's mean: bulk modulus 56.8 GPa, shear modulus 15.9 GPa, Young's modulus 43.7 GPa, Poisson's ratio 0.37."]}, "run_times": {"this_calculation": ["The learned potential PET-OMat, finite-difference Hessian to precondition DFT's relaxation, 5 runs (8 atoms): 9 to 12 s each on 4 vCPUs (AMD EPYC), summing to 55 s.", "VASP, MS2 relaxation in a fixed cell for the elastic constants, 5 runs (8 atoms, 245 k-points): from 4.9 min (2 steps) to 55 min (12 steps) on 16 vCPUs, summing to 1.7 h.", "VASP, MS2 single point for the elastic constants (8 atoms, 245 k-points): 6.3 min on 4 vCPUs (AMD EPYC).", "Together these used 28 vCPU-hours."]}}